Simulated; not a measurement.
{"formula": "SrAm2(PO4)2", "space_group": "R-3m", "property": "Bader charges", "method": {"name": "r²SCAN, with Bader's analysis of the density", "program": "our DFT code", "known_error": "In our tests on over 100 crystals, our DFT code's and VASP's mean charges of an element differed by 0.01 e in the median, and by about 0.3 e at most, in perchlorates, where our DFT code's match a calculation with all the electrons."}, "notes": ["A Bader charge is not an oxidation state: in a salt it's usually smaller, and in an alloy it also counts how the atoms share the space.", "Our own script averages the atoms' charges, and gives any maximum of the density on a bond between two like atoms of a non-metal or metalloid to those atoms.", "The values leave out spin–orbit coupling.", "The remaining notes are on the crystal's structure and ground state.", "Nearly all the compounds of Am from which the hull is built are copies of like elements' compounds, so a missing competing phase is likelier than usual.", "A partly filled 5f shell has several states in r²SCAN, and a calculation can end in one that is up to 0.1 eV per atom above the lowest, with another gap and another ranking of the magnetic orders. In our tests against measurement, r²SCAN bound trivalent americium too weakly, by about 0.8 eV for each Am atom, and tetravalent by 0.4. So it can make americium divalent where it really isn't.", "The ground state's moments on americium are the spins alone, without the orbital moments that spin–orbit coupling brings. In trivalent americium, the usual kind, the orbital moment cancels the spin, so americium may really have no moment.", "r²SCAN puts the filled 5f levels of americium too high and the empty ones too low, so the real gap may be much wider than r²SCAN's, as it was by 1.5 to 2 eV in our tests of three dioxides.", "With spin–orbit coupling a gap in r²SCAN is usually too narrow, so it needn't be nearer the real one than the gap without.", "r²SCAN can choose the wrong magnetic order, or give one to a crystal that really has none."], "values": {"mean_charges_e": {"Sr": 1.69, "Am": 1.61, "P": 3.86, "O": -1.58}, "mean_basin_volumes_Å3": {"Sr": 16.3, "Am": 19.2, "P": 2.7, "O": 13.5}}, "structure": {"cell": {"a": 5.412, "c": 19.908}, "sites": [["Sr", "3a", 0, 0, 0], ["Am", "6c", 0, 0, 0.2038], ["P", "6c", 0, 0, 0.4054], ["O", "6c", 0, 0, 0.3286], ["O", "18h", 0.1553, 0.8447, 0.5679]], "relaxed_in": "r²SCAN", "starting_structure": "a guess, made by putting other elements into another crystal's structure, with its cell estimated from like compounds, by learned potentials and a fit to DFT's volumes"}, "ground_state": {"method": "r²SCAN", "program": "our DFT code", "energy_above_hull_meV_per_atom": 26, "magnetic_order": "ferromagnetic"}, "run_times": {"this_property": ["Our DFT code, r²SCAN single point with Bader charges (13 atoms, 242 k-points, spin-polarised): 64 s on 4 vCPUs (Intel Xeon)."]}}